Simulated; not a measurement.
{"formula": "ZnTiSb2O6", "space_group": "Pm", "property": "effective masses", "method": {"name": "r²SCAN without spin–orbit coupling or phonons, as the bare bands' conductivity masses, averaged over each edge's carriers at 300 K", "program": "The DFT code and BoltzTraP2 26.3.1"}, "notes": ["A carrier's mass is the harmonic mean over directions.", "The distance to the next band is the least at one k-point, among the states within 0.1 eV of the edge.", "Spin–orbit coupling on its heavy atoms can change the masses markedly.", "Coordinates of k are in the reciprocal axes of the conventional cell.", "The remaining notes are on the crystal's structure and ground state.", "The gap in r²SCAN is typically 20 to 30% too narrow, by our tests."], "caution": "Some of these results are doubtful; see the notes after them.", "structure": {"cell": {"a": 4.679, "b": 5.447, "c": 5.498, "beta": 94.56}, "sites": [["Zn", "1a", 0, 0, 0], ["Ti", "1b", 0.0207, 0.5, 0.4679], ["Sb", "1a", 0.4331, 0, 0.6009], ["Sb", "1b", 0.4233, 0.5, 0.0648], ["O", "1a", 0.5918, 0, 0.9419], ["O", "1b", 0.6389, 0.5, 0.4183], ["O", "2c", 0.1377, 0.2478, 0.6974], ["O", "2c", 0.147, 0.2734, 0.2149]], "relaxed_in": "r²SCAN", "starting_structure": "a calculated one from the Alexandria database"}, "values": {"electron_mass_mₑ": 3.9, "electron_masses_by_direction_mₑ": {"along b": 2.3, "at 5° from [101]": 5.3, "at 4° from [10−1]": 6.5}, "electron_density_of_states_mass_mₑ": 5.2, "effective_density_of_conduction_states_at_300_K_per_cm3": 3e+20, "conduction_bottom_at": "Γ", "distance_to_the_next_conduction_band_eV": 0.34, "hole_mass_mₑ": 2.7, "hole_masses_by_direction_mₑ": {"along b": 1.3, "at 16° from c": 4.0, "at 16° from the normal to the bc plane": 8.9}, "hole_density_of_states_mass_mₑ": 5.8, "effective_density_of_valence_states_at_300_K_per_cm3": 3.5e+20, "valence_top_at": "near k = (0.02, 0.47, −0.5)", "distance_to_the_next_valence_band_eV": 0.0}, "ground_state": {"method": "r²SCAN", "program": "dft", "energy_above_hull_meV_per_atom": 81, "magnetic_order": "none"}, "notes_on_the_results": {"notes": ["HSE06 puts the conduction bottom at zone-boundary point k = (0.5, 0, 0), so the electrons' masses may differ from these."], "on_the_method": {"known_error": "We have no test on bands as narrow as its electrons', whose masses depend strongly on the functional, and whose real carriers often hop as small polarons, while in our tests the holes' masses of nine semiconductors were 13% off HSE06's."}}, "run_times": {"this_property": ["r²SCAN single point with band energies, 2 runs (10 atoms, 60 k-points): 9 s (bands at 1 k-point) and 15 s (bands at 111 k-points) on 4 vCPUs (AMD EPYC).", "r²SCAN single point with band energies, 4 runs (10 atoms, 60 k-points): from 12 s (bands at 292 k-points) to 19 s (bands at 320 k-points) on 16 vCPUs (AMD EPYC), summing to 59 s.", "BoltzTraP2, band interpolation and Boltzmann transport (10 atoms, 4 bands, 620 irreducible k-points): 8 s on 4 vCPUs (AMD EPYC).", "Together these used 18 vCPU-minutes."]}}